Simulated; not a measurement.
{"formula": "Ni2Ge", "space_group": "P6_3/mmc", "property": "band gap", "method": {"name": "HSE06, without phonons or spin–orbit coupling", "program": "dft", "known_error": "In our tests HSE06 closed several narrow gaps, of up to 0.3 eV, and an optical one of 0.75 eV. A zero can also be false where the real crystal has a lower symmetry."}, "notes": ["The remaining notes are on the crystal's structure and ground state.", "A real form can lie above another if it is made at high pressure or temperature. DFT can also misrank two forms, as r²SCAN puts rutile above anatase, and hcp Co above bcc."], "caution": "The crystal's structure or ground state is in some doubt; see the notes after the results.", "structure": {"cell": {"a": 3.979, "c": 5.034}, "sites": [["Ni", "2a", 0, 0, 0], ["Ni", "2c", "1/3", "2/3", 0.25], ["Ge", "2d", "1/3", "2/3", 0.75]], "relaxed_in": "r²SCAN", "starting_structure": "a calculated one from the Materials Project"}, "values": {"band_gap_eV": 0.0}, "ground_state": {"method": "r²SCAN", "program": "dft", "energy_above_hull_meV_per_atom": 33, "band_gap_eV": 0.0, "magnetic_order": "none"}, "notes_on_the_results": {"notes": ["The remaining notes are on the crystal's structure and ground state.", "Another structure of this formula, one from the Materials Project in space group Pnma, lies 30 meV per atom below the crystal."]}, "run_times": {"this_property": ["HSE06 single point with band energies (6 atoms, 294 k-points, bands at 7 k-points): 69 s on 16 vCPUs (Intel Xeon)."]}}